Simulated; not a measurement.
{"formula": "MnF3", "space_group": "Pbam", "property": "magnetocrystalline anisotropy and orbital moments", "method": {"name": "r²SCAN with spin–orbit coupling, by second variation with a local stand-in for r²SCAN's exchange–correlation kernel in the spins' response", "program": "dft", "known_error": "On insulators with first-row d³ or high-spin d⁵ ions in our tests, it missed the measured anisotropy by up to 0.35 meV per magnetic atom."}, "notes": ["The finest k-mesh has 3,456 points, with 72 empty bands and a smearing of 0.1 eV.", "An element's sites are numbered as they come in the structure.", "The remaining notes are on the crystal's structure and ground state.", "In our tests on five chlorides and bromides, the gap in r²SCAN with a U was up to 1.5 eV too narrow. We have tested no fluoride, whose gap may be several eV too narrow.", "r²SCAN+U can choose the wrong magnetic order, or give one to a crystal that really has none."], "caution": "Some of these results are doubtful; see the notes after them.", "values": {"anisotropy_constant_MJ_per_m3": null}, "structure": {"cell": {"a": 5.32, "b": 5.488, "c": 3.824}, "sites": [["Mn", "2a", 0, 0, 0], ["F", "2b", 0, 0, 0.5], ["F", "4g", 0.2172, 0.311, 0]], "relaxed_in": "r²SCAN+U (U = 1.7 eV on Mn)", "starting_structure": "a calculated one from the Materials Project"}, "ground_state": {"method": "r²SCAN+U", "program": "dft", "energy_above_hull_meV_per_atom": 13, "magnetic_order": "ferromagnetic"}, "notes_on_the_results": {"notes": ["None of the figures below is given as a value, since r²SCAN loses the gap that the crystal has in its ground state.", "Spin–orbit coupling is added to the collinear state by second variation. In r²SCAN the spin moments within atomic spheres are Mn 3.28, F1 0.04, F2 0.05 μB. This calculation leaves out the U, so its moments and gap differ from the ground state's. The net spin moment gives μ₀M = 0.83 T.", "The easiest direction comes out as b. Spins along c cost 0.108 meV per magnetic atom more, and along a, the hardest, 0.192. The barrier between the first two is K = 0.310 MJ/m³, to within about 0.002 from the k-points and their smearing.", "Orbital moments within atomic spheres, in second variation, with the spins along b and then along c, and positive where parallel to the atom's spin: Mn −0.018 and −0.015 μB.", "The remaining notes are on the crystal's structure and ground state.", "The crystal lies 13 meV per atom above another structure of this formula, a measured one (COD 2310706) in space group C2/c.", "The gap depends on the magnetic order: on the k-points of the final runs in r²SCAN+U, an order with opposed spins at +10.6 meV per Mn has a gap about 1.4 eV wider than the given order's."]}, "run_times": {"this_property": ["r²SCAN single point with force-theorem magnetic anisotropy (8 atoms, 175 k-points, spin-polarised): 32 s on 4 vCPUs (AMD EPYC).", "r²SCAN single point with force-theorem magnetic anisotropy, 2 runs (8 atoms, 432 k-points, spin-polarised): 26 s and 66 s (3,456-point k-mesh for the non-self-consistent bands) on 16 vCPUs (AMD EPYC).", "pymatgen, Ewald sums of magnetic dipoles: 1 s on 4 vCPUs (Intel Xeon).", "Together these used 27 vCPU-minutes."]}}